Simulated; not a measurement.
{"formula": "Na2Mg2FeH8", "space_group": "Pbam", "property": "Seebeck coefficient against doping and temperature", "of": {"carriers": "electrons"}, "method": {"name": "Boltzmann equation at a constant relaxation time, on HSE06's bands with spin–orbit coupling, as our own script fitted them to its levels and r²SCAN's", "program": "The DFT code and BoltzTraP2 26.3.1", "known_error": "In our only tests with gaps over 1 eV in r²SCAN, on three oxides and TiCoSb, whose gaps reach 2.2 eV, it fell short of all 14 measured coefficients, typically by a third. Our checks add no k-points between the lines that a note describes, so a value can occasionally be off by several times what they show, above all where many bands cross near an edge, as in a supercell."}, "notes": ["Each mass is that of one parabolic band with as many electrons and the same conductivity or Seebeck coefficient.", "The values without an axis are for grains of all orientations side by side.", "While one sign of carrier conducts, the coefficient depends on how the relaxation time changes with energy, and not on its length. The second set of values has scattering in proportion to the density of states, which in doped crystals missed measurements by more, nearly always falling short, and sometimes had the wrong sign.", "Doping only moves the Fermi level in the static crystal's bands, which is crude at 10²¹ per cm³. Phonon drag and polarons are left out, and whether the crystal can be so doped or so heated isn't calculated.", "The remaining notes are on the crystal's structure and ground state.", "The gap in r²SCAN is typically 20 to 30% too narrow, by our tests."], "caution": "Some of these results are doubtful; see the notes after them.", "values": {"net_doping_per_cm3": [1e+18, 1e+19, 1e+20, 1e+21], "seebeck_coefficient_microvolt_per_K": {"300 K": [-524, -331, -172, -66], "600 K": [-660, -462, -274, -115], "900 K": [-724, -526, -331, -154]}, "seebeck_coefficient_with_scattering_by_density_of_states_microvolt_per_K": {"300 K": [-434, -239, -74, -43], "600 K": [-552, -356, -175, -72], "900 K": [-630, -433, -243, -99]}, "seebeck_coefficient_by_axis_microvolt_per_K": {"a": {"300 K": [-513, -319, -160, -60], "600 K": [-645, -448, -260, -104], "900 K": [-709, -511, -317, -141]}, "b": {"300 K": [-520, -326, -162, -77], "600 K": [-659, -462, -275, -136], "900 K": [-737, -539, -346, -175]}, "c": {"300 K": [-556, -363, -202, -71], "600 K": [-686, -488, -295, -122], "900 K": [-741, -543, -346, -160]}}, "conductivity_over_relaxation_time_1e18_per_ohm_m_s": {"300 K": [0.037, 0.37, 3.5, 30], "600 K": [0.033, 0.33, 3.2, 29], "900 K": [0.03, 0.3, 3.0, 28]}, "conductivity_over_relaxation_time_by_axis_1e18_per_ohm_m_s": {"a": {"300 K": [0.066, 0.66, 6.0, 45], "600 K": [0.054, 0.53, 5.1, 42], "900 K": [0.046, 0.46, 4.5, 38]}, "b": {"300 K": [0.017, 0.17, 1.6, 12], "600 K": [0.015, 0.15, 1.4, 13], "900 K": [0.014, 0.14, 1.4, 13]}, "c": {"300 K": [0.026, 0.27, 3.0, 33], "600 K": [0.031, 0.31, 3.1, 32], "900 K": [0.031, 0.31, 3.1, 31]}}, "fermi_level_above_the_conduction_band_bottom_eV": {"300 K": [-0.08, -0.02, 0.06, 0.2], "600 K": [-0.24, -0.12, 0.01, 0.19], "900 K": [-0.43, -0.25, -0.07, 0.16]}, "conductivity_mass_in_electron_masses": {"300 K": [0.77, 0.77, 0.8, 0.94], "600 K": [0.85, 0.86, 0.87, 0.97], "900 K": [0.93, 0.93, 0.94, 1.0]}, "seebeck_mass_in_electron_masses": {"300 K": [1.3, 1.3, 1.6, 2.3], "600 K": [1.8, 1.8, 1.9, 2.1], "900 K": [2.0, 2.0, 2.0, 2.1]}, "highest_power_factor_over_relaxation_time_1e10_W_per_m_K2_s": {"300 K": 14, "600 K": 40, "900 K": 65}, "doping_at_that_power_factor_per_cm3": {"300 K": 5e+20, "600 K": 7e+20, "900 K": 1e+21}, "seebeck_coefficient_at_that_power_factor_microvolt_per_K": {"300 K": -95, "600 K": -134, "900 K": -154}, "with_a_coefficient_of_at_least_100_microvolt_per_K": {"highest_power_factor_over_relaxation_time_1e10_W_per_m_K2_s": {"300 K": 14}, "doping_at_that_power_factor_per_cm3": {"300 K": 4e+20}, "seebeck_coefficient_at_that_power_factor_microvolt_per_K": {"300 K": -101}}, "gap_of_these_bands_eV": 4.03}, "structure": {"cell": {"a": 5.243, "b": 10.894, "c": 4.435}, "sites": [["Na", "4g", 0.0007, 0.3598, 0], ["Mg", "4h", 0.0371, 0.129, 0.5], ["Fe", "2a", 0, 0, 0], ["H", "4g", 0.0336, 0.1454, 0], ["H", "4h", 0.1449, 0.7191, 0.5], ["H", "8i", 0.216, 0.9882, 0.2436]], "relaxed_in": "r²SCAN", "starting_structure": "a calculated one from the Materials Cloud three-dimensional crystals database, as copied in the data set Massive Atomic Diversity"}, "ground_state": {"method": "r²SCAN", "program": "dft", "energy_above_hull_meV_per_atom": 0, "magnetic_order": "none"}, "notes_on_the_results": {"notes": ["The bands are r²SCAN's, corrected by a fit to HSE06's own levels at 38 k-points. Near the edges the fit misses a point that is left out of it by about 8 meV, on average.", "The bands have a gap of 4.03 eV, against a gap of 2.35 eV in r²SCAN with spin–orbit coupling.", "Within 0.3 eV of their bottom, the conduction bands have minima at Γ (one valley), at the zone-boundary point k = (0.5, 0.5, 0.5) (one valley, shared by 2 bands, 0.07 eV higher) and at the zone-boundary point k = (0, 0, 0.5) (one valley, 0.18 eV higher). Here k is in the reciprocal axes of the conventional cell. Valleys with a barrier of under 15 meV between them count as one. Where two bands cross, the interpolation can make the crossing look like a valley.", "The sums count the calculated bands' states within 1.2 eV of the band edges, with BoltzTraP2's limit on the Fermi function's argument (fd._FD_XMAX) set to 60. For the second set, our script finds the mean squared velocity at each energy in bins of 0.005 meV, on up to eight randomly shifted k-meshes.", "BoltzTraP2 interpolated the bands from 358 k-points that symmetry leaves distinct, and misses further points near the edges by about 1 meV. The crystal's lattice planes lie up to 10.9 Å apart, so each k-point near a band edge was put on a line of 12 across the zone, at right angles to those planes. As a check, the sums were repeated with lines of half as many, and with a Fourier series that is smoother from one line to the next, each time with other random shifts. That changes the given tables of Seebeck coefficients and conductivities by 5% or less, with a coefficient's size taken as at least 86 μV/K and at most 500.", "The highest power factor is sought among the dopings of 10¹⁷ to 10²¹ per cm³ that give the coefficient the carriers' own sign, and leave the Fermi level within 0.5 eV of the gap. At 900 K it is still rising at one of those limits. At 300 K its coefficient is under 100 μV/K in size, so the carriers' own conduction of heat would leave a poor thermoelectric."]}, "run_times": {"this_property": ["r²SCAN+SOC single point with band energies, 6 runs (26 atoms, 48 k-points): from 15 s (bands at 16 k-points) to 46 s (bands at 114 k-points) on 16 vCPUs (Intel Xeon), summing to 2.6 min.", "Gaussian-process model of a hybrid's correction to the bands, 3 runs: 1 to 2 s each on 4 vCPUs (AMD EPYC), summing to 4 s.", "HSE06+SOC single point with band energies, 2 runs (26 atoms, 18 k-points, light settings): 2.6 min (bands at 12 k-points) and 3.5 min (bands at 18 k-points) on 16 vCPUs (Intel Xeon).", "r²SCAN+SOC single point with band energies, 2 runs (26 atoms, 48 k-points): 48 s (bands at 100 k-points) and 57 s (bands at 101 k-points) on 16 vCPUs (Intel Xeon).", "BoltzTraP2, band interpolation and Boltzmann transport, 3 runs (26 atoms, 10 bands): from 16 s (358 irreducible k-points) to 17 s (237 irreducible k-points) on 4 vCPUs (AMD EPYC), summing to 49 s.", "BoltzTraP2, band interpolation and search for valleys (26 atoms, 10 bands, 163 irreducible k-points): 4 s on 4 vCPUs (AMD EPYC).", "Together these used 2.8 vCPU-hours."]}}